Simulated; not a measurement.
{"formula": "CsGaSn2F8", "space_group": "P-1", "property": "band gap", "method": {"name": "HSE06, without phonons or spin–orbit coupling, but for the values that name the coupling", "program": "dft"}, "notes": ["HSE06's band edges were sought on its k-mesh, at points where the ground state's bands lie at or near their edges, and where its own levels pointed to a narrower gap. So a place that symmetry doesn't fix is usually taken from those bands, and is only rough.", "The change that spin–orbit coupling makes to the gap is from HSE06 made self-consistent with it.", "Coordinates of k are in the reciprocal axes of the conventional cell."], "caution": "The crystal's structure or ground state is in some doubt; see the notes after the results.", "values": {"band_gap_eV": 4.02, "gap_type": "indirect", "valence_top_at": "near k = (−0.41, 0.18, 0.04)", "conduction_bottom_at": "Γ", "least_direct_gap_eV": 4.29, "least_direct_gap_at": "zone-boundary point k = (0.5, 0.5, 0)", "band_gap_with_spin_orbit_eV": 4.01, "least_direct_gap_with_spin_orbit_eV": 4.28}, "structure": {"cell": {"a": 5.413, "b": 5.116, "c": 8.002, "alpha": 86.31, "beta": 90.89, "gamma": 83.7}, "sites": [["Cs", "1a", 0, 0, 0], ["Ga", "1b", 0, 0, 0.5], ["Sn", "2i", 0.4481, 0.4897, 0.299], ["F", "2i", 0.0759, 0.7094, 0.3683], ["F", "2i", 0.2527, 0.17, 0.3825], ["F", "2i", 0.2383, 0.8638, 0.6684], ["F", "2i", 0.2898, 0.4261, 0.0783]], "relaxed_in": "r²SCAN", "starting_structure": "a calculated one from the Alexandria database"}, "ground_state": {"method": "r²SCAN", "program": "dft", "energy_above_hull_meV_per_atom": 53, "band_gap_eV": 3.38, "band_gap_with_spin_orbit_eV": 3.36, "magnetic_order": "none"}, "notes_on_the_results": {"notes": ["The remaining notes are on the crystal's structure and ground state.", "The crystal's relaxation moved far from the starting structure.", "Started from a learned potential's guess instead, DFT relaxes the crystal into another form, with space group P-1 and 18.58 Å³ per atom, which is 37 meV per atom lower, and which the energy above the hull doesn't count."], "on_the_method": {"known_error": "In our tests on ten ionic halides to which it gave 4 to 6 eV, HSE06 was 1.1 to 2.6 eV narrower than the measured band gap."}}, "run_times": {"this_property": ["HSE06 single point with band energies, 2 runs (12 atoms): 7 s (24 k-points, bands at 4 k-points) and 13 s (18 k-points, bands at 2 k-points) on 16 vCPUs.", "HSE06+SOC single point with band energies (12 atoms, 18 k-points, bands at 2 k-points): 2.6 min on 16 vCPUs (Intel Xeon).", "Together these used 47 vCPU-minutes."]}}